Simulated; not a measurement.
{"what": "Modifying a surface, as before an etch: added HF, on bare amorphous InGaZnO₄", "coverage": "9 HF molecules in the cell, which is 7.7 per nm²", "series": "The coverage changes, through 1, 2, 4, 7, 9 and 14 in the cell.", "method": "Plane-wave PAW DFT in our DFT code, with a smooth cutoff centred on 570 eV, a Γ-centred 2×2 mesh, a dipole correction, and Gaussian smearing of 0.02 eV, extrapolated to zero. Slabs and gases were relaxed in r²SCAN+rVV10. RPBE, rev-vdW-DF2 and HSE06 are single points on the r²SCAN+rVV10 structures and lattice, and of those only rev-vdW-DF2 has dispersion. The cell keeps the untreated lattice, so a modified layer can be strained. Energies have no zero-point, thermal or spin–orbit terms, and none is a barrier. Each slab's energy had a search for lower electronic states, spin-polarised ones included (a lighter one in HSE06). Each gas is the lowest of a few shapes, in each functional's own lowest spin, which needn't be the measured ground state.", "starting_surface": "Ga₁₂In₁₂Zn₁₂H₆O₅₁, over 116.4 Å². The slab was cut from a glass that the learned potential PET-MAD-S 1.6 quenched from the melt, and that r²SCAN+rVV10 relaxed to zero stress. Its lower part is held, and carries three split water molecules. That potential placed the water, and annealed the slab, and r²SCAN+rVV10 then chose among several forms. This is one patch of 1.2 nm² of one glass, whose sites differ from each other and from other patches'.", "search": "Basin hopping with short anneals, on the learned potentials PET-MAD-XS and PET-MAD-S (1.6), which have no spin, tried 10,512 structures, with the added atoms on the surface, in its bonds and beneath it. From the lowest, 200 more were tried on another learned potential. The lowest structures with other added elements were also tried here, first on a learned potential. The surface's own atoms could move, but none was added or lost. A structure didn't count if a molecule had come off (but for a hydride that hydrogen bonds hold), if two like added atoms had bonded, if one lay among the held atoms, or if it stood over 6 Å above the starting top. DFT calculated 20 of them and relaxed 12, with PET-MAD-S choosing the optimiser's steps. The lowest in this cell needn't be the real surface's form, nor one that it can reach.", "known_errors": "This surface's values haven't been checked against measurements. On elemental metals, r²SCAN+rVV10 overbound 14 measured adatoms by a mean 12% of their bonds (0.41 eV), and RPBE erred by 5%. Against nine measured enthalpies of reactions among main-group gases, the bare electronic energies were off by a mean 2% (0.16 eV) in r²SCAN+rVV10, 8% in RPBE, 5% in rev-vdW-DF2 and 2% in HSE06. Against four of tungsten's fluorides, which also lack spin–orbit coupling, r²SCAN+rVV10 overbound by a mean 7% (0.9 eV). Removal energies haven't been checked against measurements, and aren't etch rates. They can jump by several eV between coverages, with how well the hole heals. Of about 1,600 whose remaining atoms another calculation also reached, a fifth were over 10% lower with the rest in its lowest known form. RPBE's removal energies can be far below the others'. In one test each on Si, TiN and HfO₂, relaxing the slabs in RPBE at its own volume raised them by 1, 5 and 19% (up to 0.65 eV), which closed under a fifth of that difference. A second search, twice as hard and from another seed, ended over 0.05 eV a cell above or below the first in 3 of 78 plain overlayers, and in 33 of 76 rebuilt layers. Those 33 differed by a median 3% of the mean reaction energy (0.04 eV), and four by over 10%. On the same structures and one k-point, VASP differed from our DFT code by a mean 0.7% in both 173 reaction energies (0.01 eV) and 100 removal energies (0.03 eV). Lower structures can still have been missed. A rebuilt layer's shift of levels depends on the structure that its search ended in, which all the methods share. In 76 such layers a second search moved it by a mean 22% (0.24 eV) in r²SCAN+rVV10, and by up to 2 eV, with a change of sign. It moved 78 plain overlayers' shifts by a mean 4%, and seven of those by 0.05 to 0.5 eV.", "lowest_structure_in_r²SCAN+rVV10": "Back bonds broken in the cell: 7. Added atoms that lie beneath a neighbour, other than H on N, O or a halogen: 2. Still whole: 0 of the 9 HF. New bonds among the surface's own atoms: 3 Zn–O. Formed, and still on the surface: 2 H₂O (2 bonded to an atom of the surface).", "reaction_energies_eV (negative is downhill)": [{"reaction": "HF(g) → HF(surface, split or whole)", "mean_from_the_starting_surface": {"r²SCAN+rVV10": -1.71, "RPBE": -0.96, "rev-vdW-DF2": -1.41, "HSE06": -1.37}, "methods_on_its_sign": "they agree", "mean_from_7_to_9_in_the_cell": {"r²SCAN+rVV10": -1.44, "RPBE": -0.61, "rev-vdW-DF2": -1.19, "HSE06": -1.02}}], "taking_off_an_atom": {"about": "The energy to take one atom of the surface into the gas, alone or with ligands from within 5 Å. PET-MAD-S ranked up to 12 unlike atoms that have enough within that reach, mostly with only their own and the nearest others, and DFT relaxed what the easiest of those left behind. That had no further search, so each value is an upper bound on its reaction's energy in this cell. A lone atom was taken from a modified site. Bonds and moves are net changes, since a like atom can drop into the hole. Only these products were tried.", "from_this_surface": [{"leaves_as": "InF₃(g)", "its_unpaired_electrons_in_r²SCAN+rVV10": 0, "energy_eV": {"r²SCAN+rVV10": 5.25, "RPBE": 2.4, "rev-vdW-DF2": 4.15, "HSE06": 3.92}, "methods_on_the_sign": "they agree", "bonds_cut": {"In–O": 3, "In–F": 1, "Ga–F": 1, "Zn–F": 1}, "net_bonds_gained_by_the_rest": {"Zn–F": 1, "Zn–O": -1}, "its_ligands": "It had 3 of its 3 ligands already.", "atoms_tried": 1, "largest_move_of_the_rest_Å": 2.88}, {"leaves_as": "GaF₃(g)", "its_unpaired_electrons_in_r²SCAN+rVV10": 0, "energy_eV": {"r²SCAN+rVV10": 4.16, "RPBE": 1.85, "rev-vdW-DF2": 3.31, "HSE06": 3.15}, "methods_on_the_sign": "they agree", "bonds_cut": {"Ga–O": 3, "Ga–F": 4, "Zn–F": 2}, "net_bonds_gained_by_the_rest": {"Ga–O": 2, "Zn–F": 2, "Zn–O": -1, "Ga–F": -1}, "its_ligands": "It had 2 of its 3 ligands, but by the net change it left 1 of those behind, and took 2 from other atoms.", "atoms_tried": 5, "largest_move_of_the_rest_Å": 3.05}, {"leaves_as": "ZnF₂(g)", "its_unpaired_electrons_in_r²SCAN+rVV10": 0, "energy_eV": {"r²SCAN+rVV10": 4.03, "RPBE": 1.68, "rev-vdW-DF2": 3.03, "HSE06": 3.11}, "methods_on_the_sign": "they agree", "bonds_cut": {"Zn–O": 3, "In–F": 2, "Ga–F": 1}, "net_bonds_gained_by_the_rest": {"Zn–O": 1, "Ga–O": 1, "In–F": -1}, "its_ligands": "It had 2 of its 2 ligands already.", "atoms_tried": 4, "largest_move_of_the_rest_Å": 2.87}, {"leaves_as": "H₂O(g)", "its_unpaired_electrons_in_r²SCAN+rVV10": 0, "energy_eV": {"r²SCAN+rVV10": 1.19, "RPBE": 0.39, "rev-vdW-DF2": 1.02, "HSE06": 0.79}, "methods_on_the_sign": "they agree", "bonds_cut": {"Zn–O": 1}, "net_bonds_gained_by_the_rest": {"Zn–O": 1}, "its_ligands": "It had 2 of its 2 ligands already.", "atoms_tried": 10, "largest_move_of_the_rest_Å": 0.61}]}, "the_modified_layer": {"about": "All in r²SCAN+rVV10, as means over each group. For the surface's own atoms, two numbers are the values before and after the modification. Bonds are judged by distance. A back bond joins two of the starting surface's atoms, other than H and terminal groups, and counts as broken once it's 25% longer or another atom has gone into it. ICOHP (more negative for a stronger covalent bond, and not a bond energy) and the bond order ICOBI come from our DFT code's own, still provisional projection, and compare only between bonds of the same elements. Bader's charges are left out where their basins are in doubt. Löwdin's depend on the projection, and show only trends.", "added_atoms": [{"atoms": "2 F, bonded to 1 Ga and 1 Zn", "height_over_those_Å": 1.01, "Bader_charge_e": -0.76, "Löwdin_charge_e": -0.56, "F–Zn": {"length_Å": 2.089, "range_Å": [1.93, 2.24], "ICOHP_eV": -1.14, "ICOBI": 0.12}, "F–Ga": {"length_Å": 1.858, "ICOHP_eV": -5.54, "ICOBI": 0.47}}, {"atoms": "2 F, bonded to 2 Ga", "height_over_those_Å": 1.01, "Bader_charge_e": -0.77, "Löwdin_charge_e": -0.47, "F–Ga": {"length_Å": 1.984, "range_Å": [1.9, 2.04], "ICOHP_eV": -3.96, "ICOBI": 0.35}}, {"atoms": "1 F, bonded to 1 Ga and 2 In, with at least one of those over 0.6 Å above it", "height_over_those_Å": -0.58, "Bader_charge_e": -0.81, "Löwdin_charge_e": -0.47, "F–In": {"length_Å": 2.346, "range_Å": [2.31, 2.39], "ICOHP_eV": -1.87, "ICOBI": 0.18}, "F–Ga": {"length_Å": 1.985, "ICOHP_eV": -3.79, "ICOBI": 0.31}}, {"atoms": "1 F, bonded to 1 Ga", "height_over_those_Å": 1.16, "Bader_charge_e": -0.78, "Löwdin_charge_e": -0.53, "F–Ga": {"length_Å": 1.807, "ICOHP_eV": -6.3, "ICOBI": 0.56}}, {"atoms": "1 F, bonded to 2 In and 1 Zn, with at least one of those over 0.6 Å above it", "height_over_those_Å": 0.09, "Bader_charge_e": -0.79, "Löwdin_charge_e": -0.56, "F–In": {"length_Å": 2.29, "range_Å": [2.16, 2.43], "ICOHP_eV": -2.53, "ICOBI": 0.23}, "F–Zn": {"length_Å": 2.049, "ICOHP_eV": -1.01, "ICOBI": 0.11}}, {"atoms": "1 F, bonded to 1 In", "height_over_those_Å": 1.77, "Bader_charge_e": -0.77, "Löwdin_charge_e": -0.56, "F–In": {"length_Å": 2.034, "ICOHP_eV": -4.58, "ICOBI": 0.46}}, {"atoms": "1 F, bonded to 1 In and 1 Zn", "height_over_those_Å": 0.37, "Bader_charge_e": -0.78, "Löwdin_charge_e": -0.6, "F–In": {"length_Å": 2.103, "ICOHP_eV": -3.95, "ICOBI": 0.38}, "F–Zn": {"length_Å": 2.066, "ICOHP_eV": -1.05, "ICOBI": 0.12}}, {"atoms": "9 H, bonded to 1 O", "height_over_those_Å": 0.22, "Bader_charge_e": 0.62, "Löwdin_charge_e": 0.41, "H–O": {"length_Å": 0.977, "range_Å": [0.96, 1.01], "ICOHP_eV": -9.24, "ICOBI": 0.76}}], "lowest_and_highest_added_atom_over_the_starting_top_Å": [-4.21, 0.93], "mean_distance_to_the_nearest_like_added_atom_Å": {"H": 2.36, "F": 2.77}, "the_surface's_atoms": [{"atoms": "1 Ga, bonded to 1 F of the added atoms", "rise_Å": -0.44, "Bader_charge_e": [1.89, 2.0], "change_of_Löwdin_charge_e": 0.01, "back_bonds_an_atom": {"before": 4.0, "kept": 4.0}, "kept_back_bonds": {"to": "O", "length_Å": [1.865, 1.894], "ICOHP_eV": [-5.91, -5.57], "ICOBI": [0.652, 0.572]}}, {"atoms": "2 Ga, bonded to 2 F of the added atoms", "rise_Å": 0.04, "Bader_charge_e": [1.94, 2.04], "change_of_Löwdin_charge_e": 0.05, "back_bonds_an_atom": {"before": 4.0, "kept": 3.0, "broken": 1.0}, "kept_back_bonds": {"to": "O", "length_Å": [1.866, 1.907], "ICOHP_eV": [-5.7, -5.3], "ICOBI": [0.597, 0.549]}}, {"atoms": "1 Ga, bonded to 3 F of the added atoms", "rise_Å": 0.46, "Bader_charge_e": [1.89, 2.1], "change_of_Löwdin_charge_e": 0.17, "back_bonds_an_atom": {"before": 4.0, "kept": 2.0, "broken": 2.0}, "kept_back_bonds": {"to": "O", "length_Å": [1.891, 1.883], "ICOHP_eV": [-5.35, -5.5], "ICOBI": [0.574, 0.575]}}, {"atoms": "1 In, bonded to 1 F of the added atoms", "rise_Å": -0.01, "Bader_charge_e": [1.94, 2.03], "change_of_Löwdin_charge_e": 0.04, "back_bonds_an_atom": {"before": 5.0, "kept": 5.0}, "kept_back_bonds": {"to": "O", "length_Å": [2.156, 2.187], "ICOHP_eV": [-3.83, -3.49], "ICOBI": [0.467, 0.403]}}, {"atoms": "1 In, bonded to 2 F of the added atoms", "rise_Å": -0.1, "Bader_charge_e": [1.93, 2.0], "change_of_Löwdin_charge_e": 0.06, "back_bonds_an_atom": {"before": 5.0, "kept": 4.0, "broken": 1.0}, "kept_back_bonds": {"to": "O", "length_Å": [2.149, 2.122], "ICOHP_eV": [-3.87, -4.17], "ICOBI": [0.466, 0.489]}}, {"atoms": "1 In, bonded to 3 F of the added atoms", "rise_Å": 0.24, "Bader_charge_e": [1.84, 2.09], "change_of_Löwdin_charge_e": 0.1, "back_bonds_an_atom": {"before": 4.0, "kept": 3.0, "broken": 1.0}, "kept_back_bonds": {"to": "O", "length_Å": [2.018, 2.128], "ICOHP_eV": [-5.12, -3.88], "ICOBI": [0.681, 0.45]}}, {"atoms": "5 O, bonded to 1 H of the added atoms", "rise_Å": -0.13, "Bader_charge_e": [-1.24, -1.25], "change_of_Löwdin_charge_e": 0.13, "back_bonds_an_atom": {"before": 2.6, "kept": 2.2, "broken": 0.4}, "kept_back_bonds": {"to": "Ga, In, Zn", "length_Å": [1.91, 2.0], "ICOHP_eV": [-4.76, -3.64], "ICOBI": [0.578, 0.395]}}, {"atoms": "1 O, bonded to 2 H of the added atoms", "rise_Å": -1.52, "Bader_charge_e": [-1.22, -1.26], "change_of_Löwdin_charge_e": 0.01, "back_bonds_an_atom": {"before": 2.0, "kept": 0.0, "broken": 2.0, "new": {"Zn": 1.0}}}, {"atoms": "1 lifted O, bonded to 2 H of the added atoms", "rise_Å": 2.25, "Bader_charge_e": [-1.27, -1.24], "change_of_Löwdin_charge_e": 0.12, "back_bonds_an_atom": {"before": 3.0, "kept": 1.0, "broken": 2.0}, "kept_back_bonds": {"to": "Zn", "length_Å": [1.866, 2.085], "ICOHP_eV": [-2.26, -1.5], "ICOBI": [0.307, 0.177]}}, {"atoms": "2 Zn, bonded to 1 F of the added atoms", "rise_Å": 0.14, "Bader_charge_e": [1.3, 1.38], "change_of_Löwdin_charge_e": 0.04, "back_bonds_an_atom": {"before": 3.5, "kept": 3.5, "new": {"O": 0.5}}, "kept_back_bonds": {"to": "O", "length_Å": [1.961, 2.011], "ICOHP_eV": [-1.95, -1.66], "ICOBI": [0.254, 0.207]}}, {"atoms": "1 Zn, bonded to 2 F of the added atoms", "rise_Å": 0.51, "Bader_charge_e": [1.28, 1.44], "change_of_Löwdin_charge_e": 0.04, "back_bonds_an_atom": {"before": 3.0, "kept": 2.0, "broken": 1.0, "new": {"O": 1.0}}, "kept_back_bonds": {"to": "O", "length_Å": [1.903, 2.056], "ICOHP_eV": [-2.1, -1.46], "ICOBI": [0.292, 0.177]}}], "broken_back_bonds_in_the_cell": 7}, "levels_eV": {"about": "The edges are the highest filled and lowest empty levels on the mesh, from the vacuum over the top face. The whole slab's are often states of its untreated back, so the upper half's take only levels with a third or more of their weight above about the starting slab's middle, and can jump by 1 eV or more as a level crosses that share. They are a thin slab's, which may be surface states, and aren't the bulk's ionisation energy or electron affinity.", "edges": {"r²SCAN+rVV10": {"before": {"whole_slab": [-7.22, -5.3], "upper_half": [-7.22, -5.3]}, "after": {"whole_slab": [-7.13, -4.83], "upper_half": [-7.13, -4.83]}}, "HSE06": {"before": {"whole_slab": [-8.01, -4.99], "upper_half": [-8.01, -4.99]}, "after": {"whole_slab": [-8.0, -4.55], "upper_half": [-8.0, -3.73]}}}, "rise_of_the_vacuum_level_over_the_held_atoms'_potential": {"r²SCAN+rVV10": -0.36, "RPBE": -0.31, "rev-vdW-DF2": -0.34, "HSE06": -0.33}}, "other_structures": {"others_that_r²SCAN+rVV10_relaxed_to_within_0.01_to_0.2_eV_a_cell": 2, "some_with_other_sites_or_bonds (which needn't be the next lowest)": [{"r²SCAN+rVV10_energy_above_this_one_eV_a_cell": 0.1, "added_atoms": "9 H bonded to 1 O; 2 F bonded to 1 Ga; 2 F bonded to 2 Ga; 1 F bonded to 1 Ga and 1 Zn; 1 F bonded to 1 Ga and 2 In, with at least one of those over 0.6 Å above it; 1 F bonded to 1 In; 1 F bonded to 1 In and 1 Zn; 1 F bonded to 2 In and 1 Zn, with at least one of those over 0.6 Å above it. Broken bonds of the surface's own: 7. New ones: 3."}, {"r²SCAN+rVV10_energy_above_this_one_eV_a_cell": 3.25, "added_atoms": "6 H bonded to 1 O; 3 H bonded to 1 F; 2 F bonded to 1 Ga; 1 F bonded to 1 Ga and 1 H; 1 F bonded to 1 Ga and 1 In; 1 F bonded to 1 Ga and 1 Zn; 1 F bonded to 1 H; 1 F bonded to 1 H and 1 Zn; 1 F bonded to 1 In; 1 F bonded to 2 Zn. Broken bonds of the surface's own: 0."}]}, "structure": {"about": "Relaxed in r²SCAN+rVV10, in Cartesian Å, and without its 33 deepest atoms.", "cell": [[10.829, 0.0, 0.0], [0.318, 10.751, 0.0], [0.0, 0.0, 31.0]], "added": ["H 10.36 9.79 14.29", "F 0.96 1.54 14.25", "H 0.28 0.20 14.02", "H 10.91 4.16 13.92", "F 7.51 7.83 13.33", "F 8.31 10.17 12.83", "H 2.97 9.01 12.68", "F 5.19 8.79 12.48", "H 3.18 4.47 12.35", "F 7.16 5.41 12.33", "F 8.95 3.03 12.27", "F 2.78 0.80 12.08", "H 5.50 6.21 11.91", "H 5.00 0.21 11.44", "H 4.61 5.70 10.67", "F 0.64 3.70 10.66", "F 8.45 0.86 10.47", "H 5.58 9.46 9.14"], "others": ["O 10.96 10.15 13.63", "O 0.67 4.24 13.17", "O 10.24 6.81 12.75", "In 1.47 2.40 12.48", "O 3.28 3.53 12.13", "Ga 8.51 6.81 12.09", "Ga 6.90 9.25 11.99", "Zn 9.92 10.75 11.93", "O 2.54 8.75 11.85", "Zn 0.75 7.86 11.83", "Ga 10.83 5.25 11.72", "O 4.64 6.31 11.47", "O 5.97 0.16 11.35", "O 0.24 1.17 11.31", "Ga 7.93 3.97 11.12", "Zn 1.81 10.41 10.95", "O 1.38 6.20 10.93", "O 6.30 3.16 10.89", "O 7.84 8.06 10.88", "O 9.16 5.41 10.88", "O 10.76 9.29 10.80", "Ga 4.46 3.31 10.70", "Zn 4.03 8.09 10.69", "O 5.65 8.71 9.77", "O 4.25 1.77 9.76", "In 6.52 1.38 9.66", "O 4.14 4.71 9.54", "In 10.36 2.03 9.53", "O 8.72 3.32 9.38", "O 2.62 10.38 9.24", "Ga 7.11 7.61 9.17", "In 2.20 5.65 9.17", "O 7.09 5.74 9.16", "Ga 10.27 9.22 9.06", "O 3.29 7.44 8.93", "Ga 2.82 1.29 8.71", "Ga 8.69 5.00 8.54", "O 10.02 0.21 8.46", "O 1.35 2.41 8.44", "O 8.80 8.26 8.31", "Zn 5.68 4.58 8.28", "O 10.44 5.45 8.18", "O 6.50 0.05 8.06", "Zn 2.42 8.98 7.97", "O 6.47 2.80 7.96", "O 0.62 8.35 7.94", "O 6.29 7.77 7.38", "Zn 4.38 7.15 7.38", "O 2.18 5.18 7.18", "O 3.68 0.93 7.12", "In 0.57 3.85 6.89", "In 10.23 7.10 6.84", "In 7.68 9.35 6.78", "Zn 8.08 2.97 6.75", "O 9.91 2.41 6.73", "Ga 10.22 0.60 6.68", "O 8.09 4.94 6.62", "In 5.63 1.43 6.60", "O 4.99 5.46 6.58", "O 3.44 8.63 6.24"]}, "run_times": ["r²SCAN+rVV10 relaxation of the starting surface in our DFT code, with other functionals' single points (93 atoms): 1,005 s on 16 vCPUs (Intel Xeon).", "r²SCAN+rVV10 relaxations of a gas in our DFT code, with other functionals' single points, 5 runs (2 to 4 atoms): 88 to 1,851 s each on 8 vCPUs (AMD EPYC, Intel Xeon).", "relaxations with the treatment undone, on the learned potential PET-MAD-S (1.6): 67 s on 16 vCPUs (Intel Xeon).", "HSE06 single points in our DFT code, from r²SCAN+rVV10's states (93 atoms): 36 s on one H200.", "basin hopping on the learned potentials PET-MAD-XS and PET-MAD-S (1.6), 2 runs (111 atoms): 1,821 to 2,095 s each on 16 vCPUs (AMD EPYC).", "random changes to structures, with no calculation: 9 s on 4 vCPUs (Intel Xeon).", "relaxations with a learned potential, and not DFT, 4 runs (111 atoms): 2 to 26 s each on one shared H100.", "r²SCAN+rVV10 relaxations of a coverage's candidates in our DFT code, with other functionals' single points (111 atoms): 1,967 s on 16 vCPUs (AMD EPYC).", "r²SCAN+rVV10 relaxations of the surfaces that products leave behind, in our DFT code, with other functionals' single points (107 atoms): 4,346 s on 16 vCPUs (Intel Xeon).", "HSE06 single points in our DFT code, from r²SCAN+rVV10's states (111 atoms): 136 s on one H100."]}